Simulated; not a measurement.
{"formula": "BaGa2O4", "space_group": "P6_3", "property": "electric field gradients and quadrupole couplings", "method": {"name": "r²SCAN", "program": "dft", "known_error": "In our tests on 74 crystals, 83 quadrupole couplings of various elements lay typically 10% from the measured ones, and within 25% four times in five, though small ones can be far off."}, "notes": ["The gradients are for atoms at rest. Vzz is the tensor's principal value of largest size. A coupling is the size of eQVzz/h, for the isotope's tabulated quadrupole moment Q (Stone, IAEA, INDC(NDS)-0833, 2021). A site's number counts its element's sites in the structure's order.", "The remaining notes are on the crystal's structure and ground state.", "The gap in r²SCAN is typically 20 to 30% too narrow, by our tests."], "caution": "Some of these results are doubtful; see the notes after them.", "values": {"sites": {"Ba1": {"Vzz_1e21_V_per_m2": -9.48, "asymmetry": 0.0, "isotope": "137Ba", "quadrupole_coupling_size_MHz": 54.1, "highest_NQR_line_MHz": 27.1}, "Ba2": {"Vzz_1e21_V_per_m2": 10.2, "asymmetry": 0.23, "isotope": "137Ba", "quadrupole_coupling_size_MHz": 58.1, "highest_NQR_line_MHz": 29.3}, "Ga1": {"Vzz_1e21_V_per_m2": 4.8, "asymmetry": 0.0, "Vzz_axis": "along c (towards a neighbouring O)", "isotope": "69Ga", "quadrupole_coupling_size_MHz": 19.8, "highest_NQR_line_MHz": 9.91}, "Ga2": {"Vzz_1e21_V_per_m2": 3.23, "asymmetry": 0.0, "Vzz_axis": "along c (towards a neighbouring O)", "isotope": "69Ga", "quadrupole_coupling_size_MHz": 13.3, "highest_NQR_line_MHz": 6.67}, "Ga3": {"Vzz_1e21_V_per_m2": -1.98, "asymmetry": 0.99, "isotope": "69Ga", "quadrupole_coupling_size_MHz": 8.2, "highest_NQR_line_MHz": 4.73}, "Ga4": {"Vzz_1e21_V_per_m2": 2.06, "asymmetry": 0.55, "Vzz_axis": "at 70° to its shortest bond (to O)", "isotope": "69Ga", "quadrupole_coupling_size_MHz": 8.54, "highest_NQR_line_MHz": 4.48}, "O1": {"Vzz_1e21_V_per_m2": 9.04, "asymmetry": 0.0, "isotope": "17O", "quadrupole_coupling_size_MHz": 5.6, "highest_NQR_line_MHz": 1.68}, "O2": {"Vzz_1e21_V_per_m2": 7.67, "asymmetry": 0.51, "isotope": "17O", "quadrupole_coupling_size_MHz": 4.74, "highest_NQR_line_MHz": 1.36}, "O3": {"Vzz_1e21_V_per_m2": 7.11, "asymmetry": 0.64, "isotope": "17O", "quadrupole_coupling_size_MHz": 4.4, "highest_NQR_line_MHz": 1.24}, "O4": {"Vzz_1e21_V_per_m2": 6.88, "asymmetry": 0.55, "isotope": "17O", "quadrupole_coupling_size_MHz": 4.26, "highest_NQR_line_MHz": 1.21}, "O5": {"Vzz_1e21_V_per_m2": 7.26, "asymmetry": 0.62, "isotope": "17O", "quadrupole_coupling_size_MHz": 4.49, "highest_NQR_line_MHz": 1.27}, "O6": {"Vzz_1e21_V_per_m2": 7.45, "asymmetry": 0.58, "isotope": "17O", "quadrupole_coupling_size_MHz": 4.61, "highest_NQR_line_MHz": 1.31}}}, "structure": {"cell": {"a": 10.719, "c": 8.836}, "sites": [["Ba", "2a", 0, 0, 0], ["Ba", "6c", 0.018, 0.5078, 0.4805], ["Ga", "2b", "1/3", "2/3", 0.283], ["Ga", "2b", "1/3", "2/3", 0.7056], ["Ga", "6c", 0.1493, 0.8258, 0.7879], ["Ga", "6c", 0.152, 0.8228, 0.1726], ["O", "2b", "1/3", "2/3", 0.4947], ["O", "6c", 0.0014, 0.6851, 0.6728], ["O", "6c", 0.0072, 0.8327, 0.271], ["O", "6c", 0.0763, 0.7721, 0.9804], ["O", "6c", 0.1696, 0.6672, 0.2295], ["O", "6c", 0.1746, 0.4955, 0.7631]], "relaxed_in": "r²SCAN", "starting_structure": "a calculated one from the Materials Project"}, "ground_state": {"method": "r²SCAN", "program": "dft", "energy_above_hull_meV_per_atom": 6, "magnetic_order": "none"}, "notes_on_the_results": {"notes": ["By Löwdin's projections, Ga1's p orbital along the axis of Vzz holds 0.43 electrons, and the two across it 0.45 each on average; Ga2's p orbital along the axis of Vzz holds 0.43 electrons, and the two across it 0.44 each on average; Ga4's p orbital along the axis of Vzz holds 0.43 electrons, and the two across it 0.44 each on average. These counts move charge from anions to cations, so they compare only between sites with like neighbours, and to about 0.03 electron. In our tests an imbalance of under 0.2 electron followed the gradient poorly.", "Where the asymmetry is near 1, Vzz's sign and axis say little.", "The remaining notes are on the crystal's structure and ground state.", "The crystal lies 6 meV per atom above another structure of this formula, one built by analogy with a form of BaFe₂O₄, in space group Cmc2_1."]}, "run_times": {"this_property": ["r²SCAN single point with electric field gradients (56 atoms, 80 k-points): 51 s on 16 vCPUs (AMD EPYC).", "r²SCAN single point (56 atoms, 80 k-points): 69 s on 16 vCPUs (AMD EPYC).", "Together these used 32 vCPU-minutes."]}}